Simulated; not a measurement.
{"formula": "Y12Cu6Ga", "space_group": "Im-3", "property": "electric field gradients and quadrupole couplings", "method": {"name": "r²SCAN", "program": "dft", "known_error": "In our tests on 74 crystals, 83 quadrupole couplings of various elements lay typically 10% from the measured ones, and within 25% four times in five, though small ones can be far off."}, "notes": ["The gradients are for atoms at rest. Vzz is the tensor's principal value of largest size. A coupling is the size of eQVzz/h, for the isotope's tabulated quadrupole moment Q (Stone, IAEA, INDC(NDS)-0833, 2021)."], "caution": "Some of these results are doubtful; see the notes after them.", "values": {"sites": {"Y": {"Vzz_1e21_V_per_m2": -3.79, "asymmetry": 0.18}, "Cu": {"Vzz_1e21_V_per_m2": 7.25, "asymmetry": 0.87, "Vzz_axis": "along ⟨100⟩", "isotope": "63Cu", "quadrupole_coupling_size_MHz": 38.6, "highest_NQR_line_MHz": 21.6}, "Ga": {"Vzz_1e21_V_per_m2": 0.0}}}, "structure": {"cell": {"a": 9.83}, "sites": [["Y", "24g", 0, 0.1873, 0.2974], ["Cu", "12e", 0.1235, 0, 0.5], ["Ga", "2a", 0, 0, 0]], "relaxed_in": "r²SCAN", "starting_structure": "a calculated one from the Alexandria database"}, "ground_state": {"method": "r²SCAN", "program": "dft", "energy_above_hull_meV_per_atom": 23, "magnetic_order": "none"}, "notes_on_the_results": {"notes": ["By Löwdin's projections, Cu's d orbitals hold 9.68 electrons, and dxy + dx²−y² − (dxz + dyz)/2 − dz² is +0.02, with z along the axis of Vzz. These counts move charge from anions to cations, so they compare only between sites with like neighbours, and to about 0.03 electron. A positive imbalance makes Vzz more positive, but uneven p orbitals, which aren't counted, often outweigh it.", "At Y, a coarser mesh of k-points may change the gradient by up to a quarter, or by 0.04 × 10²¹ V/m² where it is small.", "Where the asymmetry is near 1, Vzz's sign and axis say little."]}, "run_times": {"this_property": ["r²SCAN single point with electric field gradients, 2 runs (19 atoms): 10 s (6×6×6 k-mesh) and 15 s (8×8×8 k-mesh) on 16 vCPUs (AMD EPYC).", "r²SCAN single point (19 atoms, 6×6×6 k-mesh): 13 s on 16 vCPUs (AMD EPYC).", "Together these used 10 vCPU-minutes."]}}